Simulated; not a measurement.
{"formula": "Fe3O4", "space_group": "Fd-3m", "property": "the optical frequencies, with the atoms that move in each", "method": {"name": "lattice dynamics at Γ, starting from the crystal as relaxed in HSEsol", "program": "Our DFT code for the ground state", "in_general": "The harmonic frequencies at the zone centre of the primitive cell are calculated in the ground state's own method and magnetic order, for a metal or an insulator. They leave out the longitudinal shift, anharmonicity and the rest of the zone, so they can't show that a crystal is stable. Against 15 or more crystals' measurements, r²SCAN's and HSE06's highest frequency was typically 2 or 3% off, more if soft. Our DFT code gives the force constants, or VASP the forces on displaced atoms, from which our own scripts take them. The scripts impose the crystal's symmetry and the acoustic sum rule, and find the modes."}, "structure": {"origin_choice": 2, "cell": {"a": 8.337}, "sites": [["Fe", "8a", 0.125, 0.125, 0.125], ["Fe", "16d", 0.5, 0.5, 0.5], ["O", "32e", 0.2545, 0.2545, 0.2545]], "relaxed_in": "HSEsol", "starting_structure": "a measured one from the Crystallography Open Database"}, "values": {"lowest_optical_vibration_at_Γ_in_cm⁻¹": null, "highest_vibration_at_Γ_without_the_longitudinal_shift_in_cm⁻¹": null}, "notes_on_the_results": {"notes": ["Optical vibrations: no result. Its electrons found their state only from a start with a U, so the response's own runs could settle in another."]}}